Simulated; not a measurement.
{"formula": "ScAuSn", "space_group": "P6_3mc", "property": "Bader charges", "method": {"name": "r²SCAN, with Bader's analysis of the density", "program": "our DFT code", "known_error": "In our tests on over 100 crystals, our DFT code's and VASP's mean charges of an element differed by 0.01 e in the median, and by about 0.3 e at most, in perchlorates, where our DFT code's match a calculation with all the electrons."}, "notes": ["A Bader charge is not an oxidation state: in a salt it's usually smaller, and in an alloy it also counts how the atoms share the space.", "Our own script averages the atoms' charges, and gives any maximum of the density on a bond between two like atoms of a non-metal or metalloid to those atoms.", "Electrons between the atoms, as in an electride, count as an atom's unless the density has a maximum there.", "The values leave out spin–orbit coupling."], "structure": {"cell": {"a": 4.543, "c": 7.205}, "sites": [["Sc", "2a", 0, 0, 0], ["Au", "2b", "1/3", "2/3", 0.157], ["Sn", "2b", "1/3", "2/3", 0.7695]], "relaxed_in": "r²SCAN", "starting_structure": "a calculated one from the Open Quantum Materials Database"}, "values": {"mean_charges_e": {"Sc": 1.59, "Au": -1.45, "Sn": -0.14}, "mean_basin_volumes_Å3": {"Sc": 12.3, "Au": 27.5, "Sn": 24.6}}, "ground_state": {"method": "r²SCAN", "program": "our DFT code", "energy_above_hull_meV_per_atom": 95, "magnetic_order": "none"}, "notes_on_the_results": {"notes": ["The remaining notes are on the crystal's structure and ground state.", "The crystal lies 95 meV per atom above another structure of this formula, a measured one (COD 1510293) in space group F-43m."]}, "run_times": {"this_property": ["Our DFT code, r²SCAN single point with Bader charges (6 atoms, 847 k-points): 30 s on 4 vCPUs (Intel Xeon)."]}}